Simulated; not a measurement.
{"formula": "YAl2Si2", "space_group": "P-3m1", "property": "orbital make-up of the electronic states", "method": {"name": "r²SCAN, with Löwdin's projections of the states", "program": "our DFT code", "known_error": "In our tests on 61 crystals, our DFT code and VASP agreed within 0.05 eV on a centre and 1 point on a share nine times in ten, but another choice of orbitals often changes a share by 10 to 60% of itself, and typically moves a centre by 0.1 eV, or by 0.3 for an early metal's d and 0.7 for a metal's p."}, "notes": ["Our DFT code projects the states on free atoms' orbitals, made orthogonal by Löwdin's method, and our own script averages over energy, so counts and shares are approximate.", "A shell's centre is the mean energy of the middle 80% of its filled states, over all its element's atoms, and its marks are the means around their 10% and 90% points. Its count includes its share of the bonds, so a formally empty shell has one too.", "Energies are from the Fermi level, and states are counted down to −17 eV. A shell may have gaps between its marks, so its centre is a mean and needn't be a level. Weight in a distant band can pull a mark far out, and the centre too.", "Densities of states are of both spins, and are converged to about 5%, except beside narrow peaks and in dips. Those at the Fermi level are averaged over about 0.1 eV, so beside a steep edge they take in its tail.", "The rest of the states lies in shells that aren't named, such as most elements' outer s, or in no orbital, as between the atoms. Most metals' empty p shells aren't projected on, so their neighbours' counts and shares take in part of that weight.", "The d shell of Y is wide enough to take in part of the neighbours' states, so its weight in the filled states and at the Fermi level can be too high."], "values": {"filled_shells": {"Y 4d": {"electrons_per_atom": 2.2, "centre_eV": -3.04, "lower_mark_eV": -7.5, "upper_mark_eV": -0.5}, "Al 3p": {"electrons_per_atom": 1.9, "centre_eV": -5.07, "lower_mark_eV": -9.8, "upper_mark_eV": -1.9}, "Si 3p": {"electrons_per_atom": 3.2, "centre_eV": -3.59, "lower_mark_eV": -6.4, "upper_mark_eV": -1.7}}, "states_at_the_fermi_level_per_eV_per_atom": 0.31, "mean_states_per_eV_per_atom_in_ranges_from_the_fermi_level": {"−1.5 to 0 eV": 0.18, "−0.3 to 0 eV": 0.25, "0 to 0.3 eV": 0.4, "0 to 1.5 eV": 0.48}, "shares_at_the_fermi_level_percent": {"Y 4d": 45, "Al 3p": 17, "Si 3p": 13, "the rest": 25}, "states_at_the_fermi_level_per_eV_per_atom_of_its_element": {"Y 4d": 0.7, "Al 3p": 0.13, "Si 3p": 0.1}}, "structure": {"cell": {"a": 4.178, "c": 6.619}, "sites": [["Y", "1a", 0, 0, 0], ["Al", "2d", "1/3", "2/3", 0.3578], ["Si", "2d", "1/3", "2/3", 0.7385]], "relaxed_in": "r²SCAN", "starting_structure": "a measured one from the Crystallography Open Database"}, "ground_state": {"method": "r²SCAN", "program": "our DFT code", "energy_above_hull_meV_per_atom": 0, "magnetic_order": "none"}, "notes_on_the_results": {"notes": ["Within 1.5 eV of the Fermi level the density of states, per eV and atom and averaged over about 0.1 eV, is highest (0.72) at the upper end of that range. Within 1.5 eV of the Fermi level it is lowest (0.13) at −1.25 eV."]}, "run_times": {"this_property": ["Our DFT code, r²SCAN single point with density of states (5 atoms, 600 k-points, 3,240-point k-mesh for the density of states): 16 s on 4 vCPUs (Intel Xeon)."]}}